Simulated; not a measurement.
{"formula": "CaNi4Cu", "space_group": "F-43m", "property": "magnetic ground state among collinear orders", "method": {"name": "r²SCAN", "program": "dft", "known_error": "On metals of V to Ni other than oxides and halides in our tests, it told rightly whether a magnet has a net moment or is an antiferromagnet in 82 of 96, made strong magnets' net moments 14% too large on average, and gave moments to 13 of 22 that have no magnetic order. Its competing phases and elements may have used any of our builds. Put on one zero, their energies agreed within 0.13 meV per atom in nine of ten, but about one magnetic run in fifty ended in another state."}, "notes": ["The moments are spins alone, and a site's is that within a sphere whose radius is about 0.4 of its atom's shortest bond.", "Moments that are too large can reverse the polarisation's sign, as they do in iron.", "In our tests r²SCAN made most magnetic metals' net moments too large, a few by over half. A weak moment can be several times too large, and even a large one may not be real."], "caution": "Some of these results are doubtful; see the notes after them.", "structure": {"cell": {"a": 6.817}, "sites": [["Ca", "4a", 0, 0, 0], ["Ni", "16e", 0.6242, 0.6242, 0.6242], ["Cu", "4c", 0.25, 0.25, 0.25]], "relaxed_in": "r²SCAN", "starting_structure": "a calculated one from the Alexandria database"}, "values": {"magnetic_order": "ferromagnetic", "kind_of_order_is_decided_in_this_method": true, "net_moment_μB_per_formula_unit": 1.86, "magnetisation_T": 0.27, "site_moments_μB": {"Ca": -0.04, "Ni": 0.53}, "spin_polarisation_at_fermi_level_percent": -38, "list_of_orders": [{"order": "parallel spins", "energy_meV_per_magnetic_atom": 0}, {"order": "no moments", "energy_meV_per_magnetic_atom": 13.3}]}, "ground_state": {"method": "r²SCAN", "program": "dft", "energy_above_hull_meV_per_atom": 120}, "notes_on_the_results": {"notes": ["By their coarse meshes of k-points, the list's energies can be several meV off.", "The polarisation is averaged over about 0.1 eV, and is negative since it favours the minority spin.", "The crystal lies 120 meV per atom above another structure of this formula, one built by analogy with a form of LaNi₄Cu, in space group P-6m2.", "This is the lowest state found from eight collinear starts. The list's distances and energies, per Ni, are from rougher runs with fewer k-points, on the structure relaxed from parallel spins. With the two compared states relaxed and with the full k-points, the best other state lies 12.0 meV per Ni higher."]}}